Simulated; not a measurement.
{"formula": "Cs2CrH5", "space_group": "P4/mmm", "property": "electric field gradients and quadrupole couplings", "method": {"name": "r²SCAN", "program": "dft", "known_error": "In our tests on 74 crystals, none a known magnet or with a U, 83 quadrupole couplings lay typically 10% from the measured ones, but small ones can be far off, and in four salts with nearly degenerate d orbitals Fe's Mössbauer splittings were mostly 1.6 to 3 times too large."}, "notes": ["The gradients are for atoms at rest. Vzz is the tensor's principal value of largest size. A coupling is the size of eQVzz/h, for the isotope's tabulated quadrupole moment Q (Stone, IAEA, INDC(NDS)-0833, 2021). A site's number counts its element's sites in the structure's order.", "The gradients are those of the magnetic state, whose order, uneven filling of the orbitals or slight distortion can give a site a gradient or an asymmetry that the structure's symmetry forbids. Where it makes a site's atoms differ, the largest is given. An NQR line leaves out the hyperfine field of that order, which would split it.", "Our tests had no ²H.", "The remaining notes are on the crystal's structure and ground state.", "r²SCAN can choose the wrong magnetic order, or give one to a crystal that really has none."], "caution": "The crystal's structure or ground state is in some doubt; see the notes after the results.", "values": {"sites": {"Cs": {"Vzz_1e21_V_per_m2": -15.3, "asymmetry": 0.6, "isotope": "133Cs", "quadrupole_coupling_size_MHz": 1.27, "highest_NQR_line_MHz": 0.261}, "Cr": {"Vzz_1e21_V_per_m2": 10.4, "asymmetry": 0.0, "Vzz_axis": "along c (towards a neighbouring H)", "isotope": "53Cr", "quadrupole_coupling_size_MHz": 37.6, "highest_NQR_line_MHz": 18.8}, "H1": {"Vzz_1e21_V_per_m2": 0.91, "asymmetry": 0.0, "isotope": "2H", "quadrupole_coupling_size_MHz": 0.063, "highest_NQR_line_MHz": 0.047}, "H2": {"Vzz_1e21_V_per_m2": 0.63, "asymmetry": 0.02, "isotope": "2H", "quadrupole_coupling_size_MHz": 0.043, "highest_NQR_line_MHz": 0.033}}}, "structure": {"cell": {"a": 6.651, "c": 3.775}, "sites": [["Cs", "2e", 0, 0.5, 0.5], ["Cr", "1a", 0, 0, 0], ["H", "1b", 0, 0, 0.5], ["H", "4j", 0.185, 0.185, 0]], "relaxed_in": "r²SCAN", "starting_structure": "a calculated one, made by putting other elements into a structure from the Materials Project or the Crystallography Open Database and relaxing it with the learned potential PET-OMat"}, "ground_state": {"method": "r²SCAN", "program": "dft", "energy_above_hull_meV_per_atom": 10, "magnetic_order": "antiferromagnetic"}, "notes_on_the_results": {"notes": ["By Löwdin's projections, Cr's d orbitals hold 4.68 electrons, and dxy + dx²−y² − (dxz + dyz)/2 − dz² is +0.22, with z along the axis of Vzz. These counts move charge from anions to cations, so they compare only between sites with like neighbours, and to about 0.03 electron. A positive imbalance makes Vzz more positive, but uneven p orbitals, which aren't counted, often outweigh it.", "The remaining notes are on the crystal's structure and ground state.", "Without a U, the gap in r²SCAN of a compound with moments on an open d shell can be several times too narrow."]}, "run_times": {"this_property": ["r²SCAN single point with electric field gradients (16 atoms, 108 k-points, spin-polarised): 43 s on 4 vCPUs (Intel Xeon).", "r²SCAN single point (16 atoms, 108 k-points, spin-polarised): 56 s on 4 vCPUs (Intel Xeon).", "Together these used 6.6 vCPU-minutes."]}}